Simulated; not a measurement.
{"formula": "AgOF2", "space_group": "C2", "property": "effective masses", "method": {"name": "r²SCAN+rVV10 without spin–orbit coupling or phonons, as the bare bands' conductivity masses, averaged over each edge's carriers at 300 K", "program": "The DFT code and BoltzTraP2 26.3.1", "known_error": "We have no test on magnets or on bands as narrow as its electrons' and holes', whose masses depend strongly on the functional, and whose real carriers often hop as small polarons."}, "notes": ["The layers lie in the bc plane.", "A carrier's mass is the harmonic mean over directions.", "The distance to the next band is the least at one k-point, among the states within 0.1 eV of the edge.", "The moments are held in their order, which a real crystal may have lost at 300 K. Another order, even of nearly the same energy, can halve or double a heavy mass.", "Values are capped at 50 mₑ. A heavier mass is only rough, and the interpolation's noise can make it far too light.", "The remaining notes are on the crystal's structure and ground state.", "Without a U, the gap in r²SCAN+rVV10 of a compound with moments on an open d shell can be several times too narrow.", "r²SCAN+rVV10 can choose the wrong magnetic order, or give one to a crystal that really has none."], "caution": "Some of these results are doubtful; see the notes after them.", "values": {"electron_mass_mₑ": 14, "electron_masses_by_direction_mₑ": {"at 8° from c": 7.8, "along b": 14, "at 8° from the normal to the bc plane": "over 50"}, "electron_mass_within_layers_mₑ": 10, "electron_density_of_states_mass_mₑ": 14, "effective_density_of_conduction_states_at_300_K_per_cm3": 1.4e+21, "distance_to_the_next_conduction_band_of_its_spin_eV": 0.15, "hole_mass_mₑ": 25, "hole_masses_by_direction_mₑ": {"along b": 9.0, "at 16° from the normal to the ab plane": "over 50", "at 16° from a": "over 50"}, "hole_mass_within_layers_mₑ": 17, "hole_density_of_states_mass_mₑ": 18, "effective_density_of_valence_states_at_300_K_per_cm3": 1.9e+21, "distance_to_the_next_valence_band_of_its_spin_eV": 0.0}, "structure": {"cell": {"a": 11.912, "b": 3.811, "c": 5.795, "beta": 93.15}, "sites": [["Ag", "4c", 0.2489, 0, 0.2465], ["O", "4c", 0.0012, 0.3937, 0.3962], ["F", "4c", 0.1693, 0.5892, 0.0597], ["F", "4c", 0.1748, 0.9049, 0.5604]], "relaxed_in": "r²SCAN+rVV10", "starting_structure": "a calculated one from the Alexandria database"}, "ground_state": {"method": "r²SCAN+rVV10", "program": "dft", "energy_above_hull_meV_per_atom": 79, "magnetic_order": "antiferromagnetic"}, "notes_on_the_results": {"notes": ["Electrons: 7.75 mₑ at 8° from c, 14.1 along b and 75 at 8° from the normal to the bc plane, with a harmonic mean of 14.1. Within the layers the mass runs from 7.89 mₑ along c to 14.1 along b, with a harmonic mean of 10.1. Their density-of-states mass, with all bands and valleys, is 14.3 mₑ. At the edge's own wavevector, the next band of its spin lies 0.52 eV higher. Among the states within 0.1 eV of the edge, that vertical distance falls to about 0.15 eV.", "Holes: 8.99 mₑ along b, 120 at 16° from the normal to the ab plane and 450 at 16° from a, with a harmonic mean of 24.6. Within the layers the mass runs from 8.99 mₑ along b to 130 along c, with a harmonic mean of 16.8, or 15.2 with the heavier counted as 50. Their density-of-states mass, with all bands and valleys, is 17.9 mₑ. At the edge's own wavevector, the next band of its spin lies 0.11 eV lower. Among the states within 0.1 eV of the edge, that vertical distance falls to zero.", "The gap of these bands, 0.87 eV, is well under HSE06's, 2.51, so their edges may be other states than the real ones, or have other shapes.", "The magnetic cell is twice as large as the crystal's primitive cell. That folds the bands, so the next band can be the same one, brought from another wavevector.", "The remaining notes are on the crystal's structure and ground state.", "The crystal's relaxation began in space group P1 with 8 atoms in the primitive cell, and ended within 0.03 Å of the higher symmetry of space group C2."]}, "run_times": {"this_property": ["r²SCAN+rVV10 single point with band energies, 5 runs (16 atoms, 180 k-points, spin-polarised): from 32 s (bands at 2 k-points) to 73 s (bands at 320 k-points) on 16 vCPUs (AMD EPYC), summing to 5.1 min.", "BoltzTraP2, band interpolation and Boltzmann transport (16 atoms, 12 bands, 382 irreducible k-points): 8 s on 4 vCPUs (AMD EPYC).", "Together these used 82 vCPU-minutes."]}}